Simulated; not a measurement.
{"formula": "Cs3SiF7", "space_group": "P4/mbm", "property": "band gap under pressure", "method": {"name": "r²SCAN, from cells of slightly less and more volume with the shape and atoms relaxed, at 0 K", "program": "dft", "known_error": "In our tests of r²SCAN on nine mostly stiff crystals without moments, the gap's dE/d ln V was on average 1.0 eV from the measured one and its dE/dP 7 meV per GPa, though a soft crystal's error per GPa can be many times that."}, "notes": ["The remaining notes are on the crystal's structure and ground state.", "The gap of a halide in r²SCAN is typically 25 to 35% too narrow, by our tests."], "values": {"gap_slope_with_pressure_meV_per_GPa": 176, "gap_slope_with_log_volume_eV": -4.74, "least_direct_gap_slope_with_log_volume_eV": -4.74, "hydrostatic_bulk_modulus_GPa": 26.9}, "structure": {"cell": {"a": 8.256, "c": 6.175}, "sites": [["Cs", "2a", 0, 0, 0], ["Cs", "4h", 0.1935, 0.6935, 0.5], ["Si", "2d", 0, 0.5, 0], ["F", "2b", 0, 0, 0.5], ["F", "4g", 0.1452, 0.6452, 0], ["F", "8k", 0.3973, 0.8973, 0.1953]], "relaxed_in": "r²SCAN", "starting_structure": "a measured one from the Crystallography Open Database"}, "ground_state": {"method": "r²SCAN", "program": "dft", "energy_above_hull_meV_per_atom": 0, "band_gap_eV": 6.76, "magnetic_order": "none"}, "notes_on_the_results": {"notes": ["With 2% less and more volume (steps of 0.02 in ln V), and the shape and atoms relaxed, the pressure changes by +0.57 and −0.50 GPa, which is a bulk modulus of 26.9 GPa. Each 1% of volume changes a by 0.42% and c by 0.17%.", "The r²SCAN gap changes by +96 meV when squeezed and by −94 meV when stretched, so dE/d ln V is −4.74 eV and dE/dP is 176.3 meV per GPa.", "The gap stays direct, so the least direct gap has nearly the same slope."]}, "run_times": {"this_property": ["r²SCAN relaxation in a fixed cell, 5 runs (22 atoms, 96 k-points): from 6 s (1 step) to 16 s (4 steps) on 16 vCPUs (AMD EPYC), summing to 53 s.", "r²SCAN single point with band energies (22 atoms, 24 k-points, bands at 21 k-points): 13 s on 4 vCPUs (AMD EPYC).", "r²SCAN single point with band energies, 2 runs (22 atoms, 24 k-points, bands at 30 k-points): 7 to 9 s each on 16 vCPUs (AMD EPYC).", "Together these used 19 vCPU-minutes."]}}